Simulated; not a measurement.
{"formula": "RbBaNbS4", "space_group": "P2_1/m", "property": "orbital make-up of the electronic states", "method": {"name": "r²SCAN+rVV10, with Löwdin's projections of the states", "program": "our DFT code", "known_error": "In our tests on 61 crystals, our DFT code and VASP agreed within 0.05 eV on a centre and 1 point on a share nine times in ten, but another choice of orbitals often changes a share by 10 to 60% of itself, and typically moves a centre by 0.1 eV, or by 0.3 for an early metal's d and 0.7 for a metal's p."}, "notes": ["Our DFT code projects the states on free atoms' orbitals, made orthogonal by Löwdin's method, and our own script averages over energy, so counts and shares are approximate.", "A shell's centre is the mean energy of the middle 80% of its filled states, over all its element's atoms, and its marks are the means around their 10% and 90% points. Its count includes its share of the bonds, so a formally empty shell has one too.", "Energies are from the valence-band top, and states are counted down to −17 eV. A shell may have gaps between its marks, so its centre is a mean and needn't be a level. Weight in a distant band can pull a mark far out, and the centre too.", "The shares of the highest filled and the lowest empty state are means over any states that are degenerate with them. Those within 0.3 eV can differ, since a flatter band nearby can outweigh that state.", "The rest of the states lies in shells that aren't named, such as most elements' outer s, or in no orbital, as between the atoms. Most metals' empty p shells aren't projected on, so their neighbours' counts and shares take in part of that weight.", "The empty d shell of Ba is projected on for the shares, and not for the counts.", "The d shell of Ba is wide enough to take in part of the neighbours' states, so its weight in the filled states can be too high.", "These states are calculated without spin–orbit coupling, which would split Ba 5p and Rb 4p.", "The remaining notes are on the crystal's structure and ground state.", "The gap in r²SCAN+rVV10 is typically 20 to 30% too narrow, by our tests."], "caution": "The crystal's structure or ground state is in some doubt; see the notes after the results.", "values": {"filled_shells": {"Rb 4p": {"electrons_per_atom": 6.0, "centre_eV": -9.68, "lower_mark_eV": -9.8, "upper_mark_eV": -9.6}, "Ba 5p": {"electrons_per_atom": 6.0, "centre_eV": -11.75, "lower_mark_eV": -12.4, "upper_mark_eV": -10.8}, "Nb 4d": {"electrons_per_atom": 3.9, "centre_eV": null, "lower_mark_eV": null, "upper_mark_eV": -1.6}, "S 3p": {"electrons_per_atom": 4.8, "centre_eV": -1.45, "lower_mark_eV": -2.5, "upper_mark_eV": -0.4}}, "shares_within_0.3_eV_of_the_valence_band_top_percent": {"S 3p": 94, "Ba 5d": 2, "Nb 4d": 1, "the rest": 3}, "shares_within_0.3_eV_of_the_conduction_band_bottom_percent": {"Nb 4d": 58, "S 3p": 23, "Ba 5d": 8, "the rest": 10}, "shares_of_the_highest_filled_state_percent": {"S 3p": 96, "Nb 4d": 1, "Ba 5d": 1, "the rest": 2}, "shares_of_the_lowest_empty_state_percent": {"Nb 4d": 61, "S 3p": 20, "Ba 5d": 8, "the rest": 11}}, "structure": {"cell": {"a": 7.173, "b": 6.92, "c": 9.107, "beta": 108.1}, "sites": [["Rb", "2e", 0.2034, 0.25, 0.4271], ["Ba", "2e", 0.2694, 0.25, 0.9507], ["Nb", "2e", 0.7007, 0.25, 0.7973], ["S", "2e", 0.8776, 0.25, 0.0535], ["S", "2e", 0.9032, 0.25, 0.6486], ["S", "4f", 0.5041, 0.008, 0.2489]], "relaxed_in": "r²SCAN+rVV10", "starting_structure": "a calculated one from the Alexandria database"}, "ground_state": {"method": "r²SCAN+rVV10", "program": "our DFT code", "energy_above_hull_meV_per_atom": 23, "magnetic_order": "none"}, "notes_on_the_results": {"notes": ["Part of Nb 4d lies far down, among the s bands, which pull its lower mark down to −8.0 eV, and can pull its centre too, which comes out at −2.46 eV, so neither is given as a value.", "The highest energy at which Rb 4p holds most of the states is −9.55 eV, and the next band begins 6.70 eV above that. The highest energy at which Ba 5p holds most of the states is −11.65 eV, with no empty range between that and the next filled states.", "The remaining notes are on the crystal's structure and ground state.", "The crystal lies 23 meV per atom above another structure of this formula, one built by analogy with a form of RbBaTaS₄, in space group Pnma."]}, "run_times": {"this_property": ["Our DFT code, r²SCAN+rVV10 single point with density of states, 2 runs (14 atoms, 48 k-points, 448-point k-mesh for the density of states): 47 to 55 s each on 16 vCPUs (Intel Xeon).", "Of these, the runs added for the analysis of the shells (methods run: r²SCAN+rVV10) used 13 vCPU-minutes.", "Of these, the runs added for the analysis of the band edges (methods run: r²SCAN+rVV10) used 15 vCPU-minutes.", "A calculation may also rest on runs that weren't added for it."]}}